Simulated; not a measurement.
{"material": "amorphous La₈₅Al₁₅ oxide", "nominal_atomic_percent": {"Al": 6.0, "La": 34.0, "O": 60.0}, "how_its_cells_were_made": "The learned potential PET-MAD-S 1.6 cooled 6 melts of about 100 atoms (starting temperature 3700 to 4000 K) at 82 to 89 K/ps, with its pressure corrected to DFT's, to 45% of their starting temperature, and then to 300 K in a few ps. VASP, in r²SCAN+rVV10 without spin, then relaxed each glass's atoms and volume at 0 K. Springs kept the hot anions from pairing. So fast a quench leaves more disorder than a real glass has, and the composition may really crystallise or unmix.", "cell": "Number 6 of 6. One cell's values scatter about the glass's.", "atoms_in_the_cell": {"Al": 6, "La": 34, "O": 60}, "structure": {"method": "A learned potential's quench, last relaxed in r²SCAN+rVV10 by our DFT code.", "cubic_cell_side_angstrom": 11.897, "positions_angstrom": {"Al": [[6.09, 7.33, 6.39], [3.61, 8.74, 7.65], [10.3, 9.68, 4.53], [2.27, 9.26, 1.27], [8.76, 9.14, 7.09], [10.3, 5.65, 1.2]], "La": [[6.56, 11.58, 0.38], [10.49, 8.81, 1.22], [7.19, 8.07, 0.47], [7.22, 3.14, 1.77], [0.29, 7.16, 6.78], [6.25, 9.8, 9.05], [3.89, 0.26, 6.56], [4.78, 6.48, 2.69], [3.46, 3.43, 3.76], [7.36, 0.82, 5.39], [9.75, 3.64, 7.43], [9.41, 0.26, 2.29], [0.94, 9.53, 9.6], [6.94, 5.35, 9.86], [9.38, 6.68, 4.8], [6.44, 4.3, 5.49], [10.51, 3.43, 3.86], [0.76, 5.24, 10.02], [4.6, 0.21, 2.95], [3.91, 7.55, 11.2], [1.2, 3.6, 6.41], [6.84, 9.42, 4.2], [2.89, 9.13, 4.68], [9.63, 11.38, 10.23], [0.03, 0.07, 6.42], [9.6, 2.91, 11.14], [0.83, 1.59, 9.74], [3.93, 5.31, 8.06], [4.29, 3.63, 11.61], [9.66, 7.55, 9.64], [1.04, 11.73, 2.92], [1.19, 6.24, 2.69], [6.78, 1.84, 8.9], [1.07, 3.0, 1.2]], "O": [[11.19, 5.18, 5.9], [8.51, 2.01, 3.55], [6.67, 6.85, 4.79], [11.04, 2.15, 5.87], [0.08, 7.37, 9.15], [8.67, 4.56, 5.04], [10.86, 9.32, 10.84], [9.55, 4.09, 1.43], [1.03, 4.03, 3.69], [10.94, 11.21, 4.02], [7.54, 2.7, 6.83], [9.16, 8.96, 3.37], [4.16, 7.72, 8.93], [8.65, 10.26, 0.59], [9.21, 5.04, 9.39], [0.01, 3.41, 8.46], [5.17, 3.67, 9.29], [8.34, 1.29, 0.59], [0.08, 5.72, 0.6], [4.46, 8.0, 6.28], [8.76, 9.72, 8.72], [6.22, 5.87, 7.36], [5.66, 9.5, 11.35], [6.17, 0.24, 7.32], [5.93, 8.46, 2.41], [7.06, 8.75, 6.77], [2.32, 9.42, 11.42], [5.21, 1.62, 4.76], [3.03, 4.56, 1.7], [1.93, 8.87, 7.15], [9.19, 10.26, 5.82], [10.58, 6.24, 2.85], [1.91, 11.34, 5.08], [5.63, 6.21, 0.32], [2.62, 1.53, 2.72], [9.71, 7.66, 7.1], [3.71, 4.0, 6.05], [7.04, 11.5, 3.09], [11.15, 0.79, 11.29], [1.68, 5.47, 7.71], [9.39, 6.89, 0.29], [7.31, 7.63, 10.05], [5.67, 4.34, 3.24], [4.06, 10.37, 8.08], [7.07, 11.73, 10.11], [3.07, 5.41, 10.41], [1.82, 1.36, 7.29], [0.65, 9.39, 1.95], [7.17, 3.6, 11.31], [9.12, 1.83, 9.1], [3.06, 10.39, 2.37], [5.43, 1.69, 1.17], [11.84, 3.4, 11.13], [11.48, 8.46, 4.92], [11.75, 11.37, 8.7], [2.88, 6.84, 4.13], [2.49, 2.31, 11.29], [11.41, 1.64, 2.41], [4.76, 10.56, 4.82], [2.89, 7.63, 1.48]]}}, "density": {"method": "The volume that VASP's r²SCAN+rVV10 gave after the learned potential's quench.", "known_error": "It was 4% from the measured density (root mean square) in 45 oxide glasses and dense films.", "g_per_cm3": 5.76}, "thermal_conductivity": {"method": "Calculated by the harmonic theory of Allen and Feldman, in r²SCAN+rVV10 without spin, by our plane-wave PAW DFT code. That relaxed the cell's atoms again at its volume, to 0.003 eV/Å, and found its force constants by perturbation theory, at 500 eV and Γ. They were interpolated to 4×4×4 wavevectors, with the long-ranged forces of the Born charges. A mode's diffusivity sums its couplings to the others by the heat flux, and we gave that sum's delta function a Gaussian's standard deviation of 0.83 meV, which is four spacings of the lower half of the modes. The modes have Bose–Einstein statistics, and the structure is frozen at every temperature. Anharmonicity, the long free paths of sound waves, any electrons' heat and a film's interfaces are left out.", "known_error": "It usually reads low, and it failed its check on films. For about 55 bulk oxide glasses at room temperature, it gave a median 0.8 of the measured value, and 0.65 to 1.1 for eight in ten. About a quarter of those were measured as diffusivities, which we multiplied by our own heat capacities. For 19 oxide and nitride films the median was 0.8 too, but that range was 0.5 to 1.6, and it predicted the changes between one laboratory's films no better than assuming none. In–Zn and In–Ga–Zn oxides read 0.45 to 0.75, and no oxide of Hf or Zr could be checked. Other temperatures are nearly unchecked, and the cold values can be much lower still, as Si₃N₄'s was at 100 K.", "at_300_k_w_per_m_k": 0.689, "along_x_y_and_z_at_300_k_w_per_m_k": [0.717, 0.685, 0.665], "by_temperature_w_per_m_k": {"100 K": 0.417, "150 K": 0.537, "200 K": 0.612, "250 K": 0.658, "300 K": 0.689, "400 K": 0.724, "500 K": 0.742, "600 K": 0.753}}, "dielectric_response": {"method": "Perturbation theory in r²SCAN+rVV10 by our DFT code, on a shifted 2×2×2 mesh, with the ions' part from the harmonic modes at Γ. One soft mode can dominate that part in a cell.", "known_error": "These weren't themselves checked against measurements. In 356 oxide cells both constants were a median 2% above those of a method in VASP, whose static constant erred by about 25% against measured oxides. That one was 1.6 to 1.8 times too high for five of nine films with much La or Zr, and only 0.4 to 0.6 of the four highest measured constants, those of Nb₂O₅, SrTa₂O₆, LaLuO₃ and a bismuth borate.", "electronic_dielectric_constant": 4.03, "static_dielectric_constant": 26.5, "mean_born_charges_e": {"Al": 2.57, "La": 4.0, "O": -2.52}}, "run_times": ["r²SCAN+rVV10 relaxation, perturbation theory with a field and Allen–Feldman sums in our DFT code (100 atoms): 691 s on 16 vCPUs (AMD EPYC)."]}